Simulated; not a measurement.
{"formula": "VSe2", "space_group": "Fmm2", "property": "magnetocrystalline anisotropy and orbital moments", "method": {"name": "r²SCAN with spin–orbit coupling, by second variation with a local stand-in for r²SCAN's exchange–correlation kernel in the spins' response", "program": "dft", "known_error": "Our tests hardly cover such a crystal, and so don't give its error."}, "notes": ["Orbital moments are means over a site's atoms, within atomic spheres, in second variation, and positive where parallel to the atom's spin.", "The finest k-mesh has 1,024 points, with 78 empty bands and a smearing of 0.05 eV.", "The anisotropy is for 0 K, and includes the dipolar energy. We haven't tested the orbital moments against measurements.", "The remaining notes are on the crystal's structure and ground state.", "Without a U, the gap in r²SCAN+rVV10 of a compound with moments on an open d shell can be several times too narrow.", "r²SCAN+rVV10 can choose the wrong magnetic order, or give one to a crystal that really has none."], "caution": "Some of these results are doubtful; see the notes after them.", "values": {"anisotropy_constant_MJ_per_m3": 0.046, "anisotropy_energy_meV_per_magnetic_atom": 0.018, "easy_axis": "a", "hard_axis": "b", "direction_is_clear_of_the_known_error": false, "orbital_moments_μB": {"spins along a": {"V": 0.004, "Se": 0.003}, "spins along c": {"V": 0.004, "Se": 0.003}}}, "structure": {"cell": {"a": 3.343, "b": 12.962, "c": 5.76}, "sites": [["V", "4a", 0, 0, 0], ["Se", "8c", 0, 0.122, 0.3338]], "relaxed_in": "r²SCAN+rVV10", "starting_structure": "a calculated one from the Alexandria database"}, "ground_state": {"method": "r²SCAN+rVV10", "program": "dft", "energy_above_hull_meV_per_atom": 10, "magnetic_order": "antiferromagnetic"}, "notes_on_the_results": {"notes": ["In the calculated order, spins are parallel out to 6.66 Å, and opposed in 2/3 of the V–V pairs at 6.69 Å and in all at 7.09 Å. The real crystal's pattern can be another.", "These values may be far off, even in sign, since it is an insulator whose V has 0 of one spin's d orbitals, and none of the other's, over 80% full.", "Spin–orbit coupling is added to the collinear state by second variation. In r²SCAN the spin moments within atomic spheres are V ±1.05, Se ±0.09 μB. Without spin–orbit coupling, and on a rough k-mesh, the gap is about 0.4 eV.", "The easiest direction comes out as a. Spins along c cost 0.0181 meV per magnetic atom more, and along b, the hardest, 0.3763. The barrier between the first two is K = 0.046 MJ/m³. K is less than semilocal functionals usually miss by in an insulator, so which direction is easier isn't settled.", "In meV per magnetic atom, the energy along c less that along a is made of +0.0181 from spin–orbit coupling in second variation and −0.0001 from the dipolar fields of every atom's moment, an anion's too (without a sample's shape). Half the change in each element's spin–orbit energy is V +0.0022, Se +0.0160. That splits what two elements cause together equally between them, and would add up to the first part if second order were exact.", "The DFT code's own check of how the spins respond is poor here, so second variation may be far off a self-consistent result."]}, "run_times": {"this_property": ["r²SCAN single point with force-theorem magnetic anisotropy (6 atoms, 128 k-points, spin-polarised): 79 s on 4 vCPUs (AMD EPYC).", "r²SCAN single point with force-theorem magnetic anisotropy (6 atoms, 128 k-points, 1,024-point k-mesh for the non-self-consistent bands, spin-polarised): 64 s on 16 vCPUs (AMD EPYC).", "pymatgen, Ewald sums of magnetic dipoles: 2 s on 4 vCPUs (Intel Xeon).", "Together these used 22 vCPU-minutes."]}}